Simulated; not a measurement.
{"formula": "Ba8FeNb6O24", "space_group": "C2/m", "property": "band gap", "method": {"name": "HSE06, without phonons or spin–orbit coupling", "program": "dft", "known_error": "In our tests on 44 magnetic insulators of 3d metals, HSE06 missed the measured gap, mostly an edge of absorption, by 0.7 eV on average, and was usually too wide."}, "notes": ["Whether the gap is direct is judged in the zone of the magnetic cell, which is twice as large as the crystal's primitive cell and folds its bands.", "The remaining notes are on the crystal's structure and ground state.", "r²SCAN+U can choose the wrong magnetic order, or give one to a crystal that really has none.", "With a U, an order of the d orbitals can distort a crystal far more than it really does."], "structure": {"cell": {"a": 10.062, "b": 5.812, "c": 18.932, "beta": 90.28}, "sites": [["Ba", "4i", 0.0029, 0, 0.8138], ["Ba", "4i", 0.3301, 0, 0.0619], ["Ba", "4i", 0.3329, 0, 0.456], ["Ba", "4i", 0.3351, 0, 0.6821], ["Fe", "2a", 0, 0, 0], ["Nb", "4i", 0.001, 0, 0.6145], ["Nb", "4i", 0.3311, 0, 0.2539], ["Nb", "4i", 0.3362, 0, 0.878], ["O", "4i", 0.1643, 0, 0.5707], ["O", "4i", 0.1669, 0, 0.3075], ["O", "4i", 0.1771, 0, 0.9333], ["O", "4i", 0.4943, 0, 0.1874], ["O", "8j", 0.0809, 0.2453, 0.4294], ["O", "8j", 0.0828, 0.2601, 0.066], ["O", "8j", 0.0869, 0.2539, 0.6925], ["O", "8j", 0.2467, 0.2482, 0.1875]], "relaxed_in": "r²SCAN+U (U = 2.5 eV on Fe)", "starting_structure": "a calculated one from the Open Quantum Materials Database"}, "values": {"band_gap_eV": 1.97, "gap_type": "indirect", "least_direct_gap_eV": 2.13, "sizes_of_the_largest_moments_within_atomic_spheres_μB": {"Fe": 3.52}}, "ground_state": {"method": "r²SCAN+U", "program": "dft", "energy_above_hull_meV_per_atom": 0, "band_gap_eV": 1.55, "magnetic_order": "antiferromagnetic"}, "notes_on_the_results": {"notes": ["The remaining notes are on the crystal's structure and ground state.", "The crystal's structure is within 0.1 Å of space group P-3m1.", "The crystal's relaxation began in space group P-3m1 with 39 atoms in the primitive cell, and didn't keep that symmetry."]}, "run_times": {"this_property": ["HSE06 single point with band energies, 2 runs (78 atoms, 6 k-points, bands at 2 k-points, spin-polarised): 3.0 to 4.2 min each on 32 vCPUs (AMD EPYC).", "PBEsol+U single point, 2 runs (78 atoms, 4 k-points, spin-polarised): 20 to 30 s each on 16 vCPUs (AMD EPYC).", "PBEsol+U search for the lowest filling of the orbitals (78 atoms, 4 k-points, spin-polarised, light settings): 1.7 min on 16 vCPUs (AMD EPYC).", "Together these used 4.5 vCPU-hours."]}}